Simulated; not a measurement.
{"formula": "CuInSeS", "space_group": "Cc", "property": "surface energy and band edges", "of": {"face": "(1 1 0)", "terminations": ["Cu, with S at 0.48 Å beneath it as cut", "Se, with In at 0.82 Å beneath it as cut"]}, "method": {"name": "r²SCAN on a slab, with HSE06 for the band edges that are marked so", "program": "dft", "known_error": "In our tests on ten faces, ionisation energies were on average 0.4 eV off in HSE06 and 0.8 in r²SCAN, and up to 1.1 and 1.7 too low (MgO), and seven faces' affinities 0.3 and 0.4 eV off on average, and up to 0.9 and 1.2; the surface energy is untested."}, "notes": ["The cut breaks 8.3 Cu–Se (2.45 to 2.46 Å) and 2.8 In–S (2.51 Å) bonds per nm², for the two new faces together.", "The slab's two sides differ, so its energy and stress are their means, and any pair of numbers is in the order of the terminations.", "The slab is bare and stoichiometric. A learned potential (PET-OMat) chose its cut and starting positions, from which r²SCAN relaxed it, with its middle held. A reconstruction may have been missed.", "The remaining notes are on the crystal's structure and ground state.", "r²SCAN puts Cu's and Ag's filled d levels too high, so such a compound's gap is typically 0.6 to 1.1 eV too narrow, and can close."], "values": {"mean_surface_energy_J_per_m2": 0.45, "ionisation_energy_eV": [5.27, 5.1], "electron_affinity_eV": [5.02, 4.85], "ionisation_energy_hse06_eV": [5.9, 5.64], "electron_affinity_hse06_eV": [4.89, 4.63], "mean_tensile_surface_stress_averaged_over_directions_N_per_m": 0.0, "outer_atoms_move_out_from_slab_middle_A": [{"Cu": -0.82}, {"Se": -0.04}]}, "structure": {"cell": {"a": 8.006, "b": 8.007, "c": 6.958, "beta": 125.06}, "sites": [["Cu", "4a", 0, 0.1088, 0], ["In", "4a", 0.0193, 0.3709, 0.4992], ["Se", "4a", 0.3713, 0.1419, 0.2489], ["S", "4a", 0.401, 0.3873, 0.7497]], "relaxed_in": "r²SCAN", "starting_structure": "a calculated one from the Open Quantum Materials Database", "slab": {"atoms": 32, "thickness_A": 20.3, "surface_cell": {"a": 5.66, "b": 6.96, "gamma": 114.0}}}, "ground_state": {"method": "r²SCAN", "program": "dft", "energy_above_hull_meV_per_atom": 2, "magnetic_order": "none"}, "notes_on_the_results": {"notes": ["Another cut of this face gives 0.5 J/m², as the mean of its two sides."]}, "run_times": {"this_property": ["The learned potential PET-OMat, first guess at the structure, which DFT may not use (8 atoms): 12 s on 4 vCPUs (AMD EPYC).", "The learned potential PET-OMat, screening and relaxations of candidate slabs, 3 runs (at most 128 atoms): from 39 s (1 face) to 4.1 min (14 faces) on 16 vCPUs, summing to 5.5 min.", "r²SCAN relaxation in a fixed cell, 10 runs (16 k-points, cell with vacuum): from 26 s (24 atoms, 4 steps) to 60 s (40 atoms, 5 steps) on 16 vCPUs (AMD EPYC), summing to 6.7 min.", "r²SCAN single point, 13 runs (25 k-points, cell with vacuum): from 23 s (24 atoms) to 41 s (32 atoms) on 16 vCPUs (AMD EPYC), summing to 6.9 min.", "r²SCAN single point, 8 runs: from 19 s (24 atoms, 9 k-points, cell with vacuum) to 33 s (8 atoms, 225 k-points) on 4 vCPUs (AMD EPYC), summing to 3.3 min.", "r²SCAN single point with band energies, 5 runs (25 k-points, cell with vacuum): from 56 s (32 atoms, bands at 29 k-points) to 76 s (40 atoms, bands at 20 k-points) on 16 vCPUs (AMD EPYC), summing to 5.3 min.", "r²SCAN single point with band energies, 2 runs (8 atoms, bands at 1 k-point): 12 s (75 k-points) and 16 s (5×5×5 k-mesh) on 4 vCPUs (AMD EPYC).", "HSE06 single point with band energies (8 atoms, 75 k-points, bands at 1 k-point): 33 s on 16 vCPUs (AMD EPYC).", "HSE06 single point, 5 runs (24 atoms, 9 k-points, cell with vacuum): 65 to 93 s each on 16 vCPUs (AMD EPYC), summing to 6.3 min.", "Together these used 8.6 vCPU-hours.", "These runs were for 5 cuts of its faces together."]}}